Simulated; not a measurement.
{"formula": "CaTaO2N", "space_group": "Pmc2_1", "property": "the band gap as a Kohn–Sham gap plus an explicit derivative discontinuity", "method": {"name": "the GLLB-SC potential, starting from the crystal as relaxed in r²SCAN", "program": "GPAW 26.7.0", "run_in": "GLLB-SC", "in_general": "Kuisma and colleagues' potential (2010) models exact exchange, and jumps when an electron is added. It runs self-consistently on the ground state's structure, in any antiferromagnetic order, without spin–orbit coupling. Against measured gaps (Tran and Blaha's list, 2017), at measured cells, ours err by 0.35 eV without bias for 29 common s–p semiconductors. They average 0.8 eV too high for 19 wide-gap insulators, and 0.9 too low for four copper(I) compounds. GPAW gives the levels and the discontinuity, and our own scripts find the band edges. Any check in JDFTx uses pseudopotentials from an atomic solver of our own, since it can't read GPAW's files.", "caveats": ["The real crystal has O and N mixed. This is an ordered model of it."]}, "values": {"band_gap_in_GLLB-SC_in_eV": 3.14, "excess_of_the_least_direct_gap_over_the_band_gap_in_GLLB-SC_in_eV": 0.04}, "structure": {"cell": {"a": 7.788, "b": 5.559, "c": 5.667}, "sites": [["Ca", "2a", 0, 0.2352, 0], ["Ca", "2b", 0.5, 0.2565, 0.0825], ["Ta", "4c", 0.2543, 0.2645, 0.5469], ["O", "2a", 0, 0.329, 0.5475], ["O", "2b", 0.5, 0.1531, 0.5026], ["O", "4c", 0.2034, 0.0378, 0.2348], ["N", "4c", 0.2953, 0.4643, 0.8154]], "relaxed_in": "r²SCAN", "starting_structure": "a calculated one from the Materials Project"}, "notes_on_the_results": {"notes": ["Band gap in GLLB-SC, by GPAW, on the structure that r²SCAN gave: 3.14 eV, indirect, from the zone-boundary point k = (0.5, 0, 0) to Γ. The least direct gap is 3.18 eV, at Γ. Here k is in the reciprocal axes of the conventional cell.", "The Kohn–Sham levels lie 2.44 eV apart, and the derivative discontinuity raises the empty ones by 0.71 eV.", "Band gap in r²SCAN itself, by our DFT code in the ground state: 2.01 eV, indirect, from the zone-boundary point k = (0.5, 0, 0) to Γ."]}, "run_times": {"this_calculation": ["GPAW, GLLB-SC ground state and band-edge search (20 atoms, 36 k-points): 11 min on 16 vCPUs (AMD EPYC)."]}}